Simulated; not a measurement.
{"formula": "SrMgSi", "space_group": "Pnma", "property": "pair of antisites", "of": {"defect": "Mg and Sr on each other's sites", "charge": 0}, "method": {"name": "r²SCAN supercell, relaxed in a fixed cell", "program": "dft", "known_error": "It wasn't checked against measurement; in our tests larger cells changed it by up to 0.52 eV, and may change it by more where the two atoms aren't neighbours or leave their sites."}, "notes": ["Two nearby atoms of unlike elements, from among Mg, Si and Sr, were exchanged in a supercell of 72 atoms that repeats every 11.5 Å, and all atoms were relaxed in the fixed cell.", "Only the neutral defect was calculated, though in a crystal with a gap a charged one may cost less.", "The remaining notes are on the crystal's structure and ground state.", "A real form can lie above another if it is made at high pressure or temperature. DFT can also misrank two forms, as r²SCAN puts rutile above anatase, and hcp Co above bcc."], "caution": "The crystal's structure or ground state is in some doubt; see the notes after the results.", "values": {"energy_to_exchange_two_nearby_atoms_eV": 1.69}, "structure": {"cell": {"a": 7.82, "b": 4.597, "c": 8.476}, "sites": [["Sr", "4c", 0.0139, 0.25, 0.1843], ["Mg", "4c", 0.1427, 0.25, 0.5646], ["Si", "4c", 0.2824, 0.25, 0.8923]], "relaxed_in": "r²SCAN", "starting_structure": "a calculated one from the Materials Project"}, "ground_state": {"method": "r²SCAN", "program": "dft", "energy_above_hull_meV_per_atom": 12, "magnetic_order": "none"}, "notes_on_the_results": {"notes": ["The cheapest pair that stays exchanged is Mg–Sr (3.36 Å), whose exchange takes 1.69 eV.", "The mean distance to the atoms that were nearest to each site goes from 2.85 to 3.04 Å with Sr on Mg's site (4 Si) and from 3.36 to 3.42 Å with Mg on Sr's site (1 Sr, 3 Mg and 5 Si, which end at 2.80 to 4.11 Å). Those atoms are each site's nearest before the swap, and needn't be so afterwards. The distances that shorten by 0.4 Å or more, to under 3.6 Å, are 1 Mg–Mg from 3.68 to 3.12 Å and 2 Mg–Si from 3.28 to 2.83 Å. One Mg atom moves by 0.7 Å.", "The crystal's gap in r²SCAN is 0.24 eV, and the swap leaves no level deep in it, and no free electrons or holes.", "A learned potential (PET-OMat) gave DFT its first guesses, and found no other low minimum by pushing the atoms around this pair, leaving aside any in which it goes back. Also relaxed: Mg–Sr (3.59 Å), 0.09 eV higher; Mg–Sr (3.68 Å), 0.15 eV higher; Mg–Sr (3.38 Å), 0.19 eV higher; Mg–Si (2.79 Å), 1.05 eV higher; Mg–Si (2.84 Å), 1.35 eV higher; Mg–Si (2.98 Å), 1.48 eV higher; Si–Sr (4.02 Å), 5.37 eV higher. Si–Sr (3.31 Å), Si–Sr (3.33 Å) and Si–Sr (3.25 Å) don't count, since on relaxing one of the two atoms goes back to its own site.", "The remaining notes are on the crystal's structure and ground state.", "The crystal lies 12 meV per atom above another structure of this formula, one built by analogy with a form of BaMgSi, in space group P4/nmm.", "In r²SCAN, a gap as narrow as this crystal's is often half the real one, or less."]}, "run_times": {"this_property": ["The learned potential PET-OMat, relaxations of a supercell with an antisite pair, 2 runs (72 atoms): 47 s (10 defect positions) and 74 s (1 defect position) on 16 vCPUs.", "r²SCAN relaxation in a fixed cell, 19 runs (72 atoms, 8 k-points): from 25 s (4 steps) to 5.0 min (22 steps) on 16 vCPUs, summing to 32 min.", "r²SCAN single point, 28 runs (72 atoms): from 34 s (8 k-points, spin-polarised) to 7.9 min (32 k-points, spin-polarised) on 16 vCPUs, summing to 49 min.", "r²SCAN single point, 2 runs (12 atoms): 13 s (48 k-points) and 25 s (192 k-points) on 4 vCPUs (Intel Xeon).", "Together these used 22 vCPU-hours.", "Its runs, timed or not, include those on the perfect crystal."]}}